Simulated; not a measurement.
{"material": "amorphous SiO₂/largely crystalline HfO₂ with an oxide layer of 75% Ta and 25% Dy", "family": "dipole layers between amorphous silica and largely crystalline hafnia", "design": {"dopant": "Dy", "codopant": "Ta", "share": 75}, "added_cations_1e14_per_cm2": {"Dy": 1.81, "Ta": 5.44}, "method": "Learned potentials made this structure. NEP89 quenched the two films, and PET-MAD relaxed them, and then, with every mass set to 25 u, melted the middle of the stack at 5000 K, held it at 3200 K for 4.5 ps, cooled it to 1400 K in 9 ps and then to 100 K, and relaxed it. r²SCAN in our DFT code at 500 eV (PAW, Γ point, dipole correction) then relaxed it for up to 12 steps, towards 0.12 eV/Å. Atoms tagged 0 stayed where the potentials put them, and those tagged 2 moved as one body. The undoped stacks' and crystalline oxides' values were calculated beforehand in our DFT code, with the same PAW files. A threshold shift is the vacuum step of a blank, which is the same stack with a layer of HfO₂, less this stack's. The learned potential is poor for open 4f shells, so it melted Y in place of Dy, and only the DFT relaxation tells the two apart. There Dy is trivalent, with its 4f electrons held in the core, so their levels are left out of the gap.", "check_against_measurements": "This method missed its check: for six elements, differences between mean shifts were 0.32 V off, where 0.25 was allowed and predicting no change gives 0.44. That supports a large change's direction, and not its size. The other quantities are unchecked. Measured with Dy alone, in other stacks: about −0.25 V from a 1 nm cap, of which an unknown share reached the interface (Van Elshocht et al., Journal of Vacuum Science and Technology B 27, 209, 2009).", "limits": "There is no silicon channel, gate metal or fixed charge, and the layer was put at the interface by hand. The potentials have no explicit long-range electrostatics. PET-MAD's energies favour large dipoles more than r²SCAN's do, so it probably exaggerates differences between layers. The slab's free faces can set its gap. The melt's height is fixed by an assumed volume for each oxide, which the added thickness mostly repeats.", "note": "This is one small glass. Its step scatters from glass to glass by 0.6 to 1.2 V, depending on the layer, so only the mean of many is a prediction. A state's shares are as our DFT code divides it among the atoms, and another division would give other shares.", "caution": "Some of these results are doubtful; see the notes after them.", "zero_of_the_shifts": "The blank only adds HfO₂ to HfO₂, which should shift nothing, yet its vacuum step lies 0.26 ± 0.05 V from that of the stack with no layer, for an unknown cause. So the zero of these shifts is unsure by about that much, and those from the blank were mostly more negative than the measured ones. This layer's mean shift is negative from the blank and positive from the stack with no layer, so the calculation doesn't show which way it moves a threshold.", "threshold_shift_of_all_cells_V": {"mean": -0.129, "standard_error": 0.079, "cells": 127, "mean_from_the_stack_with_no_layer": 0.136}, "r2SCAN": {"vacuum_step_hafnia_less_silica_eV": -1.059, "slab_gap_eV": 4.266, "highest_filled_state_shares": {"Si": 0.0, "O": 0.95, "Hf": 0.04, "Dy": 0.0, "Ta": 0.01}, "lowest_empty_state_shares": {"Si": 0.43, "O": 0.51, "Hf": 0.02, "Dy": 0.0, "Ta": 0.03}, "threshold_shift_V": -0.421, "largest_force_left_eV_per_angstrom": 0.089, "dopants": {"Dy": {"effective_coordination_number": 5.58, "oxygen_bond_angstrom": 2.262, "share_of_its_oxygens_on_Si": 0.17, "share_of_its_oxygens_on_Hf": 0.83}, "Ta": {"effective_coordination_number": 5.11, "oxygen_bond_angstrom": 1.937, "share_of_its_oxygens_on_Si": 0.21, "share_of_its_oxygens_on_Hf": 0.54}}, "Si_O_Si_bridges": 41, "oxygens_on_one_Si": 14, "O_O_bonds": 0}, "structure_from_the_learned_potentials": {"cell_angstrom": [10.5, 10.5, 30.0], "elements": "Si O Si O O O O O O Si O O Si O O O Si O O O Si O O O Si O O O O O Si O Si Si Si Si Si Si O O O O O Si Si O O O Si O O Si O Si Si O O Si O Si O O O O Si O O O O O Si O O Hf O O O O O O O O Hf Hf O Hf O O Hf O O O O O O O O O Hf Hf Hf Hf Hf Hf Hf O Hf O O O O O Hf Hf Hf Hf O O O Hf O O O Hf O O O Hf O O O O O Hf Hf O O O O Hf O Hf O O O O Dy O Ta O Ta Ta O O Dy O O O O Ta Ta O O O O O O Ta O O", "tags": "00101001100001000111111100000101000011100011011011010110011001000110111021122122111211212121211222121211122111121121221122221122221212211212122111111111111111111111111111", "positions_angstrom": [[4.132, 8.754, 6.165], [2.688, 8.373, 5.464], [1.114, 1.48, 12.478], [7.721, 10.191, 6.527], [10.19, 0.771, 12.764], [3.812, 10.216, 6.773], [1.936, 1.716, 6.284], [6.256, 1.42, 10.007], [6.642, 0.058, 12.267], [5.612, 3.394, 6.877], [0.353, 2.418, 8.374], [10.269, 0.332, 6.88], [8.254, 7.881, 8.701], [9.227, 3.164, 10.477], [8.756, 3.938, 8.136], [3.432, 5.638, 8.584], [9.342, 2.672, 8.967], [5.784, 4.919, 13.946], [1.693, 7.85, 12.188], [6.597, 3.809, 10.9], [3.272, 7.888, 11.892], [4.083, 2.811, 10.492], [7.433, 8.21, 16.707], [1.433, 6.173, 10.193], [0.407, 1.832, 6.835], [3.043, 1.366, 8.553], [9.001, 9.326, 8.684], [4.945, 4.82, 6.454], [0.233, 7.231, 5.785], [9.888, 7.268, 11.39], [9.237, 6.753, 6.224], [3.418, 7.838, 10.238], [8.638, 3.799, 6.509], [2.546, 6.866, 9.208], [3.883, 5.871, 7.029], [1.753, 7.31, 6.311], [0.818, 6.618, 11.646], [9.078, 10.117, 20.563], [4.135, 0.26, 10.787], [9.83, 2.774, 6.008], [2.514, 5.866, 6.133], [5.71, 3.415, 8.482], [0.954, 3.018, 12.901], [5.691, 0.448, 11.137], [7.04, 8.724, 6.307], [8.336, 2.894, 12.791], [2.402, 0.893, 13.284], [8.46, 1.379, 8.489], [5.626, 2.937, 9.979], [1.721, 1.449, 10.907], [4.424, 7.41, 7.053], [8.338, 6.973, 11.616], [5.634, 8.903, 5.503], [8.115, 3.781, 11.483], [0.913, 4.298, 13.876], [9.16, 6.843, 7.846], [8.917, 5.226, 5.796], [3.152, 1.482, 10.172], [7.741, 7.328, 10.136], [3.354, 1.25, 6.985], [6.888, 8.104, 7.829], [0.772, 5.503, 12.791], [7.098, 3.296, 6.212], [4.581, 2.198, 6.473], [8.854, 0.055, 7.639], [4.216, 10.434, 14.973], [4.897, 7.474, 17.843], [1.863, 7.658, 7.93], [8.26, 5.346, 11.989], [3.996, 6.576, 12.527], [3.027, 10.059, 13.956], [8.114, 7.74, 5.561], [9.256, 1.472, 24.482], [6.526, 8.485, 18.552], [5.216, 5.018, 20.082], [6.447, 1.47, 24.532], [9.256, 4.974, 24.48], [2.904, 10.236, 18.909], [1.517, 3.221, 22.721], [4.012, 8.47, 24.483], [8.468, 1.267, 20.84], [2.072, 5.366, 17.346], [1.251, 5.249, 19.331], [0.051, 10.219, 24.109], [6.535, 2.221, 14.303], [4.164, 3.325, 20.321], [4.007, 1.477, 24.478], [8.487, 8.572, 20.976], [7.884, 1.471, 23.009], [4.156, 2.422, 15.902], [4.048, 6.72, 22.524], [1.971, 8.374, 17.29], [9.262, 8.472, 24.483], [5.477, 8.305, 20.387], [8.288, 6.562, 14.994], [4.004, 4.974, 24.484], [6.446, 4.97, 24.534], [4.042, 3.228, 22.523], [9.682, 3.302, 16.826], [5.301, 6.721, 24.109], [8.686, 6.375, 17.047], [2.635, 4.972, 23.007], [1.562, 8.727, 19.312], [9.067, 6.59, 20.454], [4.289, 6.69, 20.444], [6.767, 3.221, 22.72], [0.054, 6.721, 24.105], [0.137, 10.068, 20.064], [3.127, 7.263, 15.234], [5.576, 1.809, 20.236], [10.437, 5.089, 20.842], [9.293, 3.22, 22.526], [9.37, 3.36, 20.401], [8.446, 1.01, 13.852], [7.884, 4.971, 23.009], [7.056, 1.272, 18.952], [9.296, 10.22, 22.525], [1.197, 4.972, 24.53], [8.112, 10.043, 19.12], [4.26, 10.333, 20.344], [1.196, 1.47, 24.536], [6.453, 8.472, 24.535], [6.77, 10.22, 22.717], [5.296, 3.221, 24.107], [2.741, 6.844, 19.157], [5.585, 10.257, 18.755], [6.772, 6.722, 22.722], [5.304, 10.219, 24.107], [1.52, 10.222, 22.721], [4.046, 10.218, 22.526], [0.68, 3.138, 19.576], [9.296, 6.722, 22.523], [9.983, 5.052, 18.09], [2.639, 8.472, 23.009], [2.633, 1.472, 23.01], [2.998, 1.509, 20.817], [2.745, 4.901, 20.854], [1.523, 6.723, 22.715], [7.824, 6.874, 18.863], [0.047, 3.22, 24.109], [0.253, 7.183, 19.534], [7.888, 8.471, 23.01], [1.203, 8.47, 24.532], [2.858, 8.636, 20.909], [9.026, 1.983, 15.418], [8.009, 4.851, 20.866], [1.685, 1.514, 18.623], [5.745, 7.666, 14.621], [4.603, 6.254, 14.319], [10.179, 7.619, 16.648], [5.622, 1.177, 15.476], [3.245, 6.918, 17.062], [7.738, 7.886, 12.789], [0.435, 0.047, 17.28], [7.787, 4.352, 14.427], [1.747, 9.42, 14.724], [3.738, 9.159, 12.776], [6.501, 1.513, 17.073], [2.338, 4.346, 14.68], [2.976, 3.769, 16.437], [7.577, 8.328, 14.722], [6.955, 10.254, 14.853], [9.325, 9.484, 14.824], [10.19, 4.337, 14.939], [4.292, 5.288, 16.189], [3.329, 3.192, 18.462], [8.655, 2.594, 18.579], [0.389, 9.222, 16.016], [8.04, 4.486, 16.56], [1.261, 2.842, 16.789]]}, "structure_after_r2SCAN": {"cell_angstrom": [10.5, 10.5, 30.0], "elements": "Si O Si O O O O O O Si O O Si O O O Si O O O Si O O O Si O O O O O Si O Si Si Si Si Si Si O O O O O Si Si O O O Si O O Si O Si Si O O Si O Si O O O O Si O O O O O Si O O Hf O O O O O O O O Hf Hf O Hf O O Hf O O O O O O O O O Hf Hf Hf Hf Hf Hf Hf O Hf O O O O O Hf Hf Hf Hf O O O Hf O O O Hf O O O Hf O O O O O Hf Hf O O O O Hf O Hf O O O O Dy O Ta O Ta Ta O O Dy O O O O Ta Ta O O O O O O Ta O O", "tags": "00101001100001000111111100000101000011100011011011010110011001000110111021122122111211212121211222121211122111121121221122221122221212211212122111111111111111111111111111", "positions_angstrom": [[4.132, 8.754, 6.165], [2.688, 8.373, 5.464], [1.124, 1.332, 12.443], [7.721, 10.191, 6.527], [10.204, 0.601, 12.67], [3.812, 10.216, 6.773], [1.936, 1.716, 6.284], [6.26, 1.381, 9.962], [6.74, -0.01, 12.172], [5.612, 3.394, 6.877], [0.353, 2.418, 8.374], [10.269, 0.332, 6.88], [8.254, 7.881, 8.701], [9.272, 3.15, 10.471], [8.756, 3.938, 8.136], [3.432, 5.638, 8.584], [9.342, 2.672, 8.967], [5.784, 4.724, 13.854], [1.733, 7.724, 12.198], [6.621, 3.742, 10.884], [3.303, 7.795, 11.859], [4.1, 2.757, 10.51], [7.469, 7.982, 16.64], [1.452, 6.124, 10.17], [0.407, 1.832, 6.835], [3.043, 1.366, 8.553], [9.001, 9.326, 8.684], [4.945, 4.82, 6.454], [0.233, 7.231, 5.785], [9.919, 7.175, 11.374], [9.237, 6.753, 6.224], [3.419, 7.837, 10.21], [8.638, 3.799, 6.509], [2.546, 6.866, 9.208], [3.883, 5.871, 7.029], [1.753, 7.31, 6.311], [0.842, 6.516, 11.635], [9.179, 9.857, 20.416], [4.176, 0.206, 10.763], [9.83, 2.774, 6.008], [2.514, 5.866, 6.133], [5.71, 3.415, 8.482], [0.934, 2.865, 12.862], [5.736, 0.384, 11.087], [7.04, 8.724, 6.307], [8.351, 2.764, 12.732], [2.4, 0.759, 13.282], [8.46, 1.379, 8.489], [5.628, 2.899, 9.965], [1.748, 1.333, 10.889], [4.424, 7.41, 7.053], [8.367, 6.884, 11.581], [5.634, 8.903, 5.503], [8.134, 3.711, 11.467], [0.929, 4.155, 13.818], [9.16, 6.843, 7.846], [8.917, 5.226, 5.796], [3.178, 1.428, 10.17], [7.76, 7.284, 10.118], [3.354, 1.25, 6.985], [6.888, 8.104, 7.829], [0.781, 5.366, 12.742], [7.098, 3.296, 6.212], [4.581, 2.198, 6.473], [8.854, 0.055, 7.639], [4.22, 10.249, 14.966], [4.967, 7.198, 17.849], [1.863, 7.658, 7.93], [8.274, 5.269, 11.968], [4.049, 6.466, 12.417], [3.049, 9.919, 13.919], [8.114, 7.74, 5.561], [9.372, 1.204, 24.339], [6.637, 8.231, 18.498], [5.328, 4.756, 19.967], [6.563, 1.202, 24.389], [9.373, 4.706, 24.337], [3.001, 9.97, 18.775], [1.633, 2.953, 22.578], [4.129, 8.203, 24.34], [8.566, 0.987, 20.703], [2.097, 5.155, 17.219], [1.354, 4.976, 19.217], [0.168, 9.951, 23.966], [6.54, 2.029, 14.2], [4.269, 3.074, 20.187], [4.124, 1.209, 24.335], [8.586, 8.315, 20.824], [8.001, 1.204, 22.866], [4.194, 2.24, 15.761], [4.164, 6.452, 22.38], [2.024, 8.127, 17.186], [9.379, 8.205, 24.34], [5.587, 8.064, 20.318], [8.3, 6.343, 14.911], [4.12, 4.707, 24.341], [6.562, 4.702, 24.39], [4.158, 2.96, 22.38], [9.733, 3.058, 16.721], [5.418, 6.453, 23.966], [8.752, 6.124, 16.951], [2.752, 4.704, 22.864], [1.654, 8.467, 19.205], [9.184, 6.319, 20.322], [4.403, 6.435, 20.29], [6.884, 2.954, 22.577], [0.17, 6.453, 23.962], [0.24, 9.813, 19.929], [3.189, 7.067, 15.153], [5.684, 1.57, 20.112], [10.544, 4.818, 20.724], [9.41, 2.952, 22.383], [9.464, 3.102, 20.266], [8.448, 0.835, 13.722], [8.0, 4.704, 22.866], [7.144, 1.016, 18.827], [9.412, 9.952, 22.382], [1.314, 4.704, 24.387], [8.22, 9.788, 18.971], [4.351, 10.071, 20.209], [1.313, 1.202, 24.393], [6.57, 8.205, 24.392], [6.887, 9.952, 22.574], [5.413, 2.954, 23.964], [2.816, 6.572, 19.043], [5.687, 10.001, 18.636], [6.888, 6.455, 22.579], [5.42, 9.952, 23.964], [1.637, 9.954, 22.578], [4.163, 9.95, 22.383], [0.769, 2.868, 19.455], [9.413, 6.455, 22.38], [10.04, 4.796, 18.01], [2.756, 8.205, 22.866], [2.749, 1.204, 22.867], [3.098, 1.253, 20.666], [2.855, 4.639, 20.72], [1.639, 6.455, 22.572], [7.921, 6.619, 18.761], [0.164, 2.952, 23.966], [0.36, 6.92, 19.417], [8.005, 8.204, 22.867], [1.32, 8.202, 24.389], [2.964, 8.367, 20.771], [9.04, 1.785, 15.295], [8.116, 4.586, 20.724], [1.787, 1.265, 18.488], [5.792, 7.468, 14.537], [4.631, 6.084, 14.209], [10.23, 7.371, 16.549], [5.667, 0.977, 15.394], [3.328, 6.669, 16.986], [7.764, 7.799, 12.743], [0.501, -0.158, 17.157], [7.77, 4.157, 14.387], [1.778, 9.21, 14.631], [3.782, 9.063, 12.727], [6.518, 1.364, 16.99], [2.378, 4.195, 14.58], [3.013, 3.556, 16.321], [7.635, 8.141, 14.68], [6.994, 10.062, 14.788], [9.368, 9.249, 14.763], [10.222, 4.182, 14.897], [4.345, 5.089, 16.116], [3.391, 2.979, 18.334], [8.741, 2.321, 18.453], [0.449, 8.986, 15.935], [8.081, 4.241, 16.496], [1.323, 2.607, 16.666]]}, "notes_on_the_results": {"known_limit": "Where our DFT code holds a lanthanide's 4f shell in the core, it uses pslibrary's PAW files with an added f projector. That projector was set by agreement with VASP, so a repeat in VASP isn't wholly independent. "}, "run_times": ["melt and quench of 2 cells with the learned potential PET-MAD, 64 runs (170 atoms): 2,599 to 6,915 s each on 4 vCPUs (AMD EPYC, Intel Xeon).", "r²SCAN relaxation in our DFT code, 128 runs (170 atoms): 125 to 1,267 s each on 16 vCPUs (AMD EPYC, Intel Xeon).", "HSE06 single point in our DFT code, 4 runs (170 atoms): 543 to 1,200 s each on 16 vCPUs (AMD EPYC, Intel Xeon)."]}